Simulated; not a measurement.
{"formula": "BaLuHO2", "space_group": "P3_221", "property": "electric field gradients and quadrupole couplings", "method": {"name": "r²SCAN", "program": "dft", "known_error": "In our tests on 74 crystals, 83 quadrupole couplings of various elements lay typically 10% from the measured ones, and within 25% four times in five, though small ones can be far off."}, "notes": ["The gradients are for atoms at rest. Vzz is the tensor's principal value of largest size. A coupling is the size of eQVzz/h, for the isotope's tabulated quadrupole moment Q (Stone, IAEA, INDC(NDS)-0833, 2021).", "Spin–orbit coupling is left out, which can move the gradients at and beside Lu. In our tests it moved some heavy elements' by next to nothing, and Bi's in Bi₂Se₃ by over half.", "Our tests had no ²H. Where water or a CH₃, NH₃ or NH₄ group turns, a measured coupling is an average, and can be far smaller.", "The remaining notes are on the crystal's structure and ground state.", "The gap in r²SCAN is typically 20 to 30% too narrow, by our tests."], "values": {"sites": {"Ba": {"Vzz_1e21_V_per_m2": -8.9, "asymmetry": 0.52, "isotope": "137Ba", "quadrupole_coupling_size_MHz": 50.8, "highest_NQR_line_MHz": 26.5}, "Lu": {"Vzz_1e21_V_per_m2": -20.1, "asymmetry": 0.42, "isotope": "175Lu", "quadrupole_coupling_size_MHz": 1693, "highest_NQR_line_MHz": 356}, "O": {"Vzz_1e21_V_per_m2": -2.18, "asymmetry": 0.74, "Vzz_axis": "towards a neighbouring Lu", "isotope": "17O", "quadrupole_coupling_size_MHz": 1.35, "highest_NQR_line_MHz": 0.372}, "H": {"Vzz_1e21_V_per_m2": 0.42, "asymmetry": 0.12, "isotope": "2H", "quadrupole_coupling_size_MHz": 0.029, "highest_NQR_line_MHz": 0.023}}}, "structure": {"cell": {"a": 6.078, "c": 7.394}, "sites": [["Ba", "3a", 0.3386, 0, "2/3"], ["Lu", "3b", 0.3523, 0, "1/6"], ["O", "6c", 0.1242, 0.6354, 0.0335], ["H", "3a", 0.877, 0, "2/3"]], "relaxed_in": "r²SCAN", "starting_structure": "a guess, made by putting other elements into another crystal's structure, and relaxing or resizing it with learned potentials"}, "ground_state": {"method": "r²SCAN", "program": "dft", "energy_above_hull_meV_per_atom": 0, "magnetic_order": "none"}, "notes_on_the_results": {"notes": ["By Löwdin's projections, O's p orbital along the axis of Vzz holds 1.68 electrons, and the two across it 1.65 each on average. These counts move charge from anions to cations, so they compare only between sites with like neighbours, and to about 0.03 electron. In our tests an imbalance of under 0.2 electron followed the gradient poorly."]}, "run_times": {"this_property": ["r²SCAN single point with electric field gradients (15 atoms, 144 k-points): 29 s on 4 vCPUs (Intel Xeon).", "r²SCAN single point (15 atoms, 144 k-points): 15 s on 4 vCPUs (AMD EPYC).", "Together these used 2.9 vCPU-minutes."]}}